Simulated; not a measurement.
{"formula": "Ta2FePtSn2", "space_group": "I-42d", "property": "point defect", "of": {"defect": "Sn vacancy"}, "method": {"name": "DD-RSH-CAM supercell at one k-point, with the atoms held where r²SCAN left them after a search in PBEsol, and corrected for its size", "program": "VASP 6.6.1, with our DFT code for the band gap and the permittivities, and pydefect 0.10.1 for the correction"}, "notes": ["Charges from +2 to −4 were calculated, in a supercell of 60 atoms whose images lie 11.4 Å apart. There, at one mean-value k-point, away from Γ, VASP relaxed 18 defect structures with PBEsol, and then, with r²SCAN, the best at each charge that the defect held. A relaxation stops, often at its first step in the second functional, once it is predicted to gain under 4 meV more in the first or 8 meV in the second, and that gain is counted. One that runs out of steps may have up to 50 meV left. The size correction (after Kumagai and Oba) uses a static permittivity of 31 to 32 by axis.", "The remaining notes are on the crystal's structure and ground state.", "r²SCAN puts the magnetic metals Cr, Fe and Co too low in energy beside many of their compounds, so one that has been made can seem unstable, most of all where that element is among its competing phases.", "In an intermetallic compound, boride, carbide or silicide of a transition metal, the gap in r²SCAN can be too wide as well as too narrow."], "caution": "Some of these results are doubtful; see the notes after them.", "structure": {"cell": {"a": 6.107, "c": 12.094}, "sites": [["Ta", "8d", 0.2348, 0.25, 0.125], ["Fe", "4a", 0, 0, 0], ["Pt", "4b", 0, 0, 0.5], ["Sn", "8d", 0.7638, 0.25, 0.125]], "relaxed_in": "r²SCAN", "starting_structure": "a calculated one from the Open Quantum Materials Database"}, "values": {"stable_charges": null, "transition_levels": null}, "ground_state": {"method": "r²SCAN", "program": "our DFT code", "energy_above_hull_meV_per_atom": 9, "magnetic_order": "none"}, "notes_on_the_results": {"notes": ["VASP then ran DD-RSH-CAM on seven of the defect's structures and on the perfect cell, with the atoms held. Those are the states that were stable in r²SCAN or might become so, and the hybrid hasn't tested any other charge. The valence-band top is the perfect cell's highest level, moved by r²SCAN's step from its k-point to the true top, and the gap of 1.1 eV is DD-RSH-CAM's by our DFT code. These values leave out spin–orbit coupling, which narrows the ground state's gap by 0.05 eV. DD-RSH-CAM's share of exact exchange falls from 100% at short range to 5% at long range, which is the inverse of the crystal's electronic permittivity, and is half way between at 0.3 Å. Where a band edge is made of d levels whose shell isn't full, DD-RSH-CAM's gap can be far too wide: by 1 to 3 eV in the monoxides from MnO to NiO (Liu et al., 2020, J. Phys.: Condens. Matter 32, 015502). In our tests it is 0.7 eV too wide in TiO₂, whose shell is empty, and in LiCoO₂, whose cobalt has no moment, it is 6.5 eV where HSE06 gives 4.2.", "Its levels in DD-RSH-CAM aren't settled, since not every run finished soundly.", "Counting from the valence-band top, the study from r²SCAN's energies, in HSE06's gap of 1.4 eV, has (0/−1) at 0.33 eV; (−1/−2) at 0.76 eV; (−2/−3) at 0.86 eV; (−3/−4) at 0.95 eV. That puts (0/−1) 1.07 eV, (−1/−2) 0.64 eV, (−2/−3) 0.54 eV and (−3/−4) 0.45 eV below HSE06's conduction-band bottom. Not all of that study's levels are settled.", "These further numbers aren't settled. A state at a charge of 0 isn't counted, since some of the charge is in a band. If it is counted, then by DD-RSH-CAM's own states, at +2, 0 and −4, the charge is 0 throughout the gap. The energy of so spread an electron depends on the cell. At its one k-point, the perfect crystal's lowest empty level lies 0.00 eV above the conduction-band bottom, and the electron gains up to 0.10 eV by exchange with itself.", "The remaining notes are on the crystal's structure and ground state.", "The crystal lies 9 meV per atom above another structure of this formula, one from our own calculations in space group R3m."], "on_the_method": {"known_error": "This sort of defect wasn't checked systematically, but donors' levels deeper than 0.1 eV were 0.4 eV from measured ones on average, and anion vacancies' 0.2 eV."}}, "run_times": {"this_property": ["Our DFT code, r²SCAN DFPT permittivity and Born charges with their ground state (12 atoms, 5×5×5 k-mesh, further k-points of its own for the field's response): 36 s on 16 vCPUs (AMD EPYC).", "Our DFT code, RPA@r²SCAN dielectric matrix at one q-point with its ground state (12 atoms, 4 k-points, 941 empty bands, 150 eV screening cutoff): 54 s on 16 vCPUs (Intel Xeon).", "Our DFT code, DD-RSH-CAM single point (12 atoms, 75 k-points): 2.3 min on 16 vCPUs (Intel Xeon).", "Our DFT code, DD-RSH-CAM's screened stand-in single point with band energies (12 atoms, 75 k-points, bands at 3 k-points): 1.7 min on 16 vCPUs (AMD EPYC).", "Our DFT code, r²SCAN single point (12 atoms, 75 k-points): 12 s on 4 vCPUs (AMD EPYC).", "Our DFT code, HSE06 single point with band energies (12 atoms, 75 k-points, bands at 3 k-points): 88 s on 16 vCPUs (AMD EPYC).", "Our DFT code, r²SCAN single point with band energies (12 atoms, 75 k-points, bands at 4 k-points): 9 s on 4 vCPUs (AMD EPYC).", "Our DFT code, r²SCAN DFPT Γ-point phonons, permittivity and Born charges with their ground state (12 atoms, 5×5×5 k-mesh, further k-points of its own for the field's response): 99 s on 16 vCPUs (AMD EPYC).", "pydefect, finite-size charge corrections, 24 runs: 2 to 3 s each on 4 vCPUs, summing to 60 s.", "Its runs, timed or not, include those on the perfect crystal, and the semilocal search for the defect's structures."]}}